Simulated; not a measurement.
{"formula": "Co2Ni8Zn", "space_group": "C2/m", "property": "Bader charges", "method": {"name": "r²SCAN, with Bader's analysis of the density", "program": "our DFT code", "known_error": "In our tests on over 100 crystals, our DFT code's and VASP's mean charges of an element differed by 0.01 e in the median, and by about 0.3 e at most, in perchlorates, where our DFT code's match a calculation with all the electrons."}, "notes": ["A Bader charge is not an oxidation state: in a salt it's usually smaller, and in an alloy it also counts how the atoms share the space.", "Our own script averages the atoms' charges, and gives any maximum of the density on a bond between two like atoms of a non-metal or metalloid to those atoms.", "Electrons between the atoms, as in an electride, count as an atom's unless the density has a maximum there.", "The remaining notes are on the crystal's structure and ground state.", "r²SCAN puts the magnetic metals Cr, Fe and Co too low in energy beside many of their compounds, so one that has been made can seem unstable, most of all where that element is among its competing phases.", "r²SCAN can give a metal moments that are too large, or that the real one lacks, and can choose the wrong order."], "values": {"mean_charges_e": {"Co": 0.19, "Ni": -0.08, "Zn": 0.29}, "mean_basin_volumes_Å3": {"Co": 10.4, "Ni": 10.9, "Zn": 10.5}}, "structure": {"cell": {"a": 12.651, "b": 3.516, "c": 5.485, "beta": 104.46}, "sites": [["Co", "4i", 0.2708, 0, 0.3643], ["Ni", "4i", 0.0916, 0, 0.4584], ["Ni", "4i", 0.1836, 0, 0.909], ["Ni", "4i", 0.3619, 0, 0.8131], ["Ni", "4i", 0.452, 0, 0.2776], ["Zn", "2a", 0, 0, 0]], "relaxed_in": "r²SCAN", "starting_structure": "a calculated one from the Alexandria database"}, "ground_state": {"method": "r²SCAN", "program": "our DFT code", "energy_above_hull_meV_per_atom": 19, "magnetic_order": "ferromagnetic"}, "run_times": {"this_property": ["Our DFT code, r²SCAN single point with Bader charges (11 atoms, 800 k-points, spin-polarised): 1.9 min on 16 vCPUs (AMD EPYC)."]}}